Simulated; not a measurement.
{"conductor": "CuAl2 (θ phase)", "boundary": "(211) twin boundary", "disorientation_deg": 68, "guest": "W in place of Cu", "series": ["The resistance that guests add to the (211) twin boundary of CuAl2 (θ phase)", "The resistance that W adds to conductors' grain boundaries"], "method": "Landauer transmission at zero bias between two semi-infinite perfect crystals, from plane-wave PAW DFT in our DFT code, in r²SCAN, PBEsol and LAK (the meta-GGA of Lebeda, Aschebrock and Kümmel), all on one structure. The junction's potential comes from a slab of 120 atoms, with about 15 Å or more of each crystal, k-points that span 38 Å or more, a Gaussian smearing of 0.1 eV and no search for lower electronic states. Each crystal's potential comes from a bulk run of its own. The plane waves fade out smoothly around 450 eV in r²SCAN, 360 eV in PBEsol and 570 eV in LAK. The conductance per area, G, is averaged over the electrons' energies at 300 K, with the atoms at rest, and is summed over 881 inequivalent k-points in r²SCAN, which the program refined. With G₁ and G₂ the perfect crystals' ballistic conductances, the specific resistance is 1/G − (1/G₁ + 1/G₂)/2, a formula that takes the arriving electrons' directions to be randomised. 1 fΩ m² is 10⁻¹⁵ Ω m². Those sizes and methods are of the cell with 2.71 guests per nm². The clean boundary has the same cutoffs, in its own repeat.", "structure_found_by": "The clean boundary is flat, ordered and at 0 K. 873 trials on interatomic potentials, ranked by the learned potential PET-MAD, proposed its forms, at the crystal's own composition. r²SCAN relaxed the best in a periodic bicrystal, whose boundaries are about 14 Å apart, and this is the lowest that ended soundly, or the simplest that ties with it. It was then set between two perfect crystals at r²SCAN's lattice, which were held at the offset of that bicrystal's grains, and r²SCAN relaxed the 19 Å between them again, in a slab with about 7 Å or more of each. At 1.36 guests per nm², a learned potential proposed the guest's sites, r²SCAN relaxed 6 of them, and the lowest sound one was taken. Each denser cell starts from that site in a smaller repeat, with no new search, so it needn't be the lowest form at its coverage, and whether it would form wasn't calculated. Every cell was relaxed as a bicrystal with guests at one of its two boundaries, whose grains could part and slide, and then between perfect crystals as the clean one was. The guests are an ordered array, and not a random one. The dilute guest had no moment over 0.1 μB, so no cell has spin.", "tests": "On 15 ordered grain boundaries in 11 conductors, 25 Å of each crystal in the slab changed the resistance by at most 0.5%. Relaxing a region about 10 Å thicker around each of those boundaries changed its resistance by at most 2%. As a second code, SIESTA with TBtrans repeated 200 of our smaller ordered boundaries in PBEsol, on the same structures and by the same formula. Of those, 95 had a guest, and 183 were drawn at random. It gave no result on 2 more. Our DFT code's whole resistance differed from SIESTA's by a median 1.3%, and by at most 20%. In seven null tests, in which the guest was the host's own atom in a shaken supercell, the resistance came within 1.5% of the clean boundary's, and our margin for a real change is twice that. Without the refined run, what the guests add in the main method moved by a median 0.2% of the clean boundary's resistance, and by at most 3%, in 51 cells of 19 cases. A null test at copper's coherent twin was then 3.6% off, so without that run the margin is 7% at a boundary that reflects under a tenth.", "lab_check": "We found no usable measurement of what a known amount of an impurity adds to a boundary's resistance. On elemental metals' clean boundaries this method missed its lab check, as in earlier studies, since real polycrystals resisted up to several times as much.", "doubts": ["Some of these results are doubtful; see the notes after them."], "the_dilute_site": {"about": "In r²SCAN, PBEsol and RPBE, on r²SCAN's structures, scaled to each method's lattice, at a fixed length and at 0 K. A negative energy favours the boundary over the guest's lowest such site in the bulk. In 20 tests, twice the area moved such an energy by about 0.04 eV on average (3 to 6% of the mean size), and by 0.2 eV at most. The lab check above isn't of these energies.", "sort": "in place of Cu", "distance_from_the_boundary's_plane_A": 1.56, "segregation_energy_eV": {"r²SCAN": -0.73, "PBEsol": -0.61, "RPBE": -0.58}}, "by_coverage": [{"guests_per_nm2": 1.36, "guests'_spacing_along_their_rows_and_between_those_A": [8.4, 8.8], "doubts": ["Some of these results are doubtful; see the notes after them."], "results": {"r²SCAN": {"specific_resistance_fOhm_m2": 1.05, "conductance_per_fOhm_m2": 0.4753, "perfect_crystal's_ballistic_conductance_per_fOhm_m2": 0.952, "percent_of_channels_reflected": 50.1, "program's_estimate_of_the_k_sum's_error_in_the_conductance_percent": 0.8}, "PBEsol": {"specific_resistance_fOhm_m2": 1.0, "conductance_per_fOhm_m2": 0.4958, "perfect_crystal's_ballistic_conductance_per_fOhm_m2": 0.987, "percent_of_channels_reflected": 49.8, "program's_estimate_of_the_k_sum's_error_in_the_conductance_percent": 0.8}, "LAK": {"specific_resistance_fOhm_m2": 1.08, "conductance_per_fOhm_m2": 0.4643, "perfect_crystal's_ballistic_conductance_per_fOhm_m2": 0.933, "percent_of_channels_reflected": 50.2, "program's_estimate_of_the_k_sum's_error_in_the_conductance_percent": 0.8}}, "clean_boundary's_specific_resistance_fOhm_m2": {"r²SCAN": 0.914, "PBEsol": 0.867, "LAK": 0.948}, "added_resistance_fOhm_m2": {"r²SCAN": 0.14, "PBEsol": 0.138, "LAK": 0.134}, "added_as_percent_of_the_clean": {"r²SCAN": 15, "PBEsol": 16, "LAK": 14}, "agreement": "All 3 methods with a value have it raise the resistance, by 14% to 16%.", "in_r²SCAN": {"guest's_neighbours_within_1.25_times_its_shortest_bonds_A": {"Cu": [2.5, 2.62], "Al": [2.53, 2.56, 2.61, 2.62, 2.69, 2.7, 2.72, 2.75, 2.87]}, "widening_over_the_clean_boundary_A": 0.04, "grains'_slide_from_the_start_A": 0.14, "largest_change_in_a_distance_under_3.5_A_from_the_start_A": 0.05, "guest's_Bader_charge_e": "left out, as the program doubted its basins"}, "notes_on_the_results": {"doubts": ["In r²SCAN and PBEsol and LAK this cell or the clean one lacks the second, refined self-consistent run, so their difference is less sure."]}}, {"guests_per_nm2": 2.71, "guests'_spacing_along_their_rows_and_between_those_A": [4.9, 7.6], "doubts": ["Some of these results are doubtful; see the notes after them."], "results": {"r²SCAN": {"specific_resistance_fOhm_m2": 1.21, "conductance_per_fOhm_m2": 0.4425, "perfect_crystal's_ballistic_conductance_per_fOhm_m2": 0.951, "percent_of_channels_reflected": 53.5, "program's_estimate_of_the_k_sum's_error_in_the_conductance_percent": 0.8}, "PBEsol": {"specific_resistance_fOhm_m2": 1.14, "conductance_per_fOhm_m2": 0.4654, "perfect_crystal's_ballistic_conductance_per_fOhm_m2": 0.987, "percent_of_channels_reflected": 52.8, "program's_estimate_of_the_k_sum's_error_in_the_conductance_percent": 0.7}, "LAK": {"specific_resistance_fOhm_m2": 1.24, "conductance_per_fOhm_m2": 0.4321, "perfect_crystal's_ballistic_conductance_per_fOhm_m2": 0.932, "percent_of_channels_reflected": 53.7, "program's_estimate_of_the_k_sum's_error_in_the_conductance_percent": 0.7}}, "clean_boundary's_specific_resistance_fOhm_m2": {"r²SCAN": 0.914, "PBEsol": 0.867, "LAK": 0.948}, "added_resistance_fOhm_m2": {"r²SCAN": 0.295, "PBEsol": 0.268, "LAK": 0.294}, "added_as_percent_of_the_clean": {"r²SCAN": 32, "PBEsol": 31, "LAK": 31}, "agreement": "All 3 methods with a value have it raise the resistance, by 31% to 32%.", "in_r²SCAN": {"guest's_neighbours_within_1.25_times_its_shortest_bonds_A": {"Al": [2.46, 2.49, 2.57, 2.62, 2.68, 2.76, 2.76, 2.76, 2.91], "Cu": [2.5, 2.61]}, "widening_over_the_clean_boundary_A": 0.07, "grains'_slide_from_the_start_A": 0.32, "largest_change_in_a_distance_under_3.5_A_from_the_start_A": 0.24, "guest's_Bader_charge_e": -4.1}, "notes_on_the_results": {"doubts": ["In r²SCAN and PBEsol and LAK this cell or the clean one lacks the second, refined self-consistent run, so their difference is less sure."]}}], "the_boundary": {"about": "In r²SCAN, for the clean boundary in the periodic bicrystal. A bond joins unlike atoms within 3.2 Å. An atom is disturbed if its neighbours lie, as a root mean square, over a tenth of the shortest bond from their places in either grain.", "lattice_constants_A": [6.001, 6.001, 4.8], "energy_J_m2": 0.283, "excess_volume_A3_per_A2": 0.0, "repeat's_area_A2": 36.9, "the_boundary's_plane_is": "no mirror or glide plane", "disturbed_atoms_per_nm2": 35.2, "net_bonds_missing_per_nm2": 2.7, "shortest_distances_A": {"bicrystal": {"Al–Al": 2.63, "Al–Cu": 2.45, "Cu–Cu": 2.38}, "bulk": {"Al–Al": 2.7, "Al–Cu": 2.56, "Cu–Cu": 2.4}}}, "structure_at_2.71_guests_per_nm2": {"guest's_place_among_the_atoms_between_counted_from_0": 28, "repeat_in_the_plane_A": [[7.6847, 0.0, 0.0], [0.8445, 4.8015, 0.0]], "lower_crystal": {"fills_the_heights_below_A": 4.823, "vectors_A": [[0.8445, 4.8015, 0.0], [-7.6847, 0.0, 0.0], [-3.8423, -1.8753, 2.3425]], "atoms_A": [["Cu", 8.453, 4.67, 6.58], ["Cu", 6.954, 6.133, 7.751], ["Al", 12.292, 5.271, 8.284], ["Al", 6.957, 3.658, 8.389], ["Al", 9.949, 3.127, 7.964], ["Al", 9.301, 5.802, 8.71]]}, "atoms_between_A": [["Cu", 2.27, 3.211, 5.403], ["Al", 5.267, 0.205, 5.616], ["Al", 7.611, 2.333, 5.929], ["Al", 2.273, 0.732, 6.048], ["Al", 4.619, 2.874, 6.356], ["Cu", 8.456, 4.66, 6.592], ["Cu", 6.12, 1.327, 7.748], ["Al", 2.277, 3.113, 7.955], ["Al", 3.767, 0.46, 8.29], ["Al", 6.952, 3.65, 8.386], ["Al", 0.793, 0.981, 8.713], ["Cu", 4.608, 2.79, 8.888], ["Cu", 3.122, 4.218, 10.115], ["Al", 6.114, 1.279, 10.295], ["Al", 0.816, 3.374, 10.632], ["Al", 3.16, 1.742, 10.752], ["Al", 5.435, 3.961, 11.031], ["Cu", 0.769, 0.877, 11.253], ["Cu", 6.96, 2.491, 12.321], ["Al", 3.1, 4.054, 12.745], ["Al", 4.731, 1.637, 13.023], ["Al", 8.064, 4.717, 13.304], ["Al", 1.543, 1.909, 13.319], ["Cu", 5.462, 4.02, 13.613], ["Cu", 6.894, 2.445, 14.73], ["Al", 3.317, 0.599, 15.205], ["Al", 1.635, 3.167, 15.599], ["Al", 6.001, 0.04, 15.691], ["W", 0.812, 0.825, 15.753], ["Al", 4.769, 2.77, 15.893], ["Cu", 3.197, 4.165, 17.277], ["Al", 7.064, 2.343, 17.44], ["Al", 2.264, 1.806, 17.881], ["Al", 4.624, 0.202, 17.944], ["Al", 8.505, 4.554, 18.15], ["Cu", 4.656, 2.672, 18.433], ["Cu", 6.166, 1.246, 19.626], ["Al", 3.187, 4.233, 19.832], ["Al", 0.83, 2.124, 20.134], ["Al", 6.184, 3.696, 20.268], ["Al", 3.828, 1.565, 20.587], ["Cu", 0.833, 4.593, 20.767], ["Cu", 2.319, 3.116, 21.939], ["Al", 6.171, 1.329, 22.172], ["Al", 4.656, 3.99, 22.479], ["Al", 1.464, 0.797, 22.588], ["Al", 7.66, 3.463, 22.909], ["Cu", 3.81, 1.666, 23.138]], "upper_crystal": {"fills_the_heights_above_A": 23.707, "vectors_A": [[-0.8445, -4.8015, 0.0], [7.6847, 0.0, 0.0], [3.8423, 1.8753, 2.3425]], "atoms_A": [["Cu", -0.04, -0.215, 20.779], ["Cu", 1.459, -1.679, 21.95], ["Al", -3.879, -0.816, 22.483], ["Al", 1.456, 0.797, 22.588], ["Al", -1.536, 1.328, 22.163], ["Al", -0.888, -1.347, 22.909]]}}, "notes_on_the_results": {"doubts": ["Its disturbed atoms lie in separate layers, or spread over more than 9 Å, so it may include a fault beside the named boundary, and its values are those of the whole."]}, "run_times": ["r²SCAN relaxation between two leads, in our DFT code (84 atoms): 11 s on one H200.", "r²SCAN relaxation of a bicrystal and its third vector, in our DFT code, 2 runs (144 atoms): 108 to 112 s each on 32 vCPUs (AMD EPYC, AMD EPYC 9755).", "r²SCAN relaxation between two leads, in our DFT code, 2 runs (84 to 168 atoms): 49 to 345 s each on 32 vCPUs (AMD EPYC, Intel Xeon).", "r²SCAN transmission in our DFT code, 3 runs (120 to 240 atoms): 1,060 to 2,992 s each on 32 vCPUs (AMD EPYC, Intel Xeon).", "PBEsol transmission in our DFT code, 3 runs (120 to 240 atoms): 1,210 to 2,397 s each on 32 vCPUs (AMD EPYC, Intel Xeon).", "LAK transmission in our DFT code, 3 runs (120 to 240 atoms): 1,526 to 4,800 s each on 32 vCPUs (AMD EPYC, Intel Xeon).", "r²SCAN relaxation of a bicrystal and its third vector, in our DFT code, 2 runs (72 atoms): 87 to 152 s each on 16 vCPUs (Intel Xeon)."]}